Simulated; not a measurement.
{"formula": "BaHfSi3O9", "space_group": "P-6c2", "property": "piezoelectric response", "method": {"name": "r²SCAN, from the Berry phases and stresses of strained cells, the Born charges and the vibrations at Γ, at 0 K", "program": "dft", "known_error": "In our tests of r²SCAN on three crystals like wurtzite, d₃₃ was 2 to 20% from the measured one, and a soft crystal's coefficients, or those whose electrons' and atoms' parts largely cancel, can be much further off."}, "notes": ["The coefficients are the independent ones of one domain, in Voigt's notation, with x along a and y in the plane of a and b. e is for a held strain, and d for a free crystal.", "The values leave out spin–orbit coupling.", "The remaining notes are on the crystal's structure and ground state.", "The gap in r²SCAN is typically 20 to 30% too narrow, by our tests."], "values": {"largest_longitudinal_e_C_per_m2": 0.17, "largest_longitudinal_d_pC_per_N": 1.5, "largest_shear_d_pC_per_N": 3.1, "size_of_hydrostatic_d_pC_per_N": 0.0, "largest_longitudinal_g_mV_m_per_N": 20.3, "largest_thickness_coupling_k2_percent": 0.2, "largest_shear_thickness_coupling_k2_percent": 0.7, "largest_clamped_film_e31f_C_per_m2": 0.23, "largest_harvesting_figure_GPa": 0.7, "e_C_per_m2": {"e22": 0.17}, "d_pC_per_N": {"d22": 1.5}, "elastic_constants_GPa": {"C11": 177, "C12": 69.1, "C13": 81.5, "C33": 196, "C44": 54.6}}, "structure": {"cell": {"a": 6.772, "c": 10.021}, "sites": [["Ba", "2a", 0, 0, 0], ["Hf", "2c", "1/3", "2/3", 0], ["Si", "6k", 0.4443, 0.0529, 0.25], ["O", "6k", 0.4202, 0.2827, 0.25], ["O", "12l", 0.0869, 0.4081, 0.1165]], "relaxed_in": "r²SCAN", "starting_structure": "a calculated one from the Materials Project"}, "ground_state": {"method": "r²SCAN", "program": "dft", "energy_above_hull_meV_per_atom": 0, "magnetic_order": "none"}, "notes_on_the_results": {"notes": ["The longitudinal e is largest in size along the lattice's [1 −1 0], at +0.17 C/m². Of that, +0.05 comes from the electrons with the atoms held, and +0.12 from the atoms' shifts, to which the vibration at 108 cm⁻¹ (74% Ba and 11% O, by kinetic energy) gives +0.30.", "A plate's most nearly longitudinal thickness vibration has a coupling k² of up to 0.2%, with the plate's normal along the lattice's [1 −1 0]. Along it, the static permittivity with the cell held is 8.5, and the stiffness against stretching is 177 GPa. A shear thickness vibration's k² is up to 0.7%, with the normal along a. Its motion is along (x, y, z) = (0.00, 1.00, 0.00), with an e of 0.17 C/m² in size and a stiffness at zero field of 54.2 GPa. The static permittivity along that normal is 8.5.", "In a film that its substrate holds in the plane, the transverse coefficient e₃₁,f, which is the charge on its faces for a stretch in the plane, is up to 0.23 C/m² in size, with the film's normal along the lattice's [1 −1 0]. With that normal, e₃₁,f is −0.23 C/m² for a stretch along (x, y, z) = (0.50, 0.87, 0.00), against −0.08 for one across that. Of the −0.23, −0.06 comes from the electrons with the atoms held, and −0.17 from the atoms' shifts, to which the vibration at 108 cm⁻¹ (74% Ba and 11% O, by kinetic energy) gives −0.42. The harvesting figure e₃₁,f²/ε is up to 0.7 GPa, with the normal along the lattice's [1 −1 0], where the film's relative permittivity is 8.5.", "In size, the largest longitudinal d is 1.5 pC/N, along the lattice's [1 −1 0]. The largest voltage coefficient g of a plate with electrodes on its faces, which is d over the free crystal's permittivity, both along its normal, is 20.3 mV m/N, along the lattice's [1 −1 0]. The largest shear coefficient of any cut is 3.1 pC/N in size, with the field along a, and the shear in a plane that contains the field. The crystal isn't polar, so an equal pressure on all sides gives no polarisation."]}, "run_times": {"this_property": ["r²SCAN DFPT Γ-point phonons, permittivity and Born charges with their ground state (28 atoms, 48 k-points, 48-point k-mesh for the density and further k-points of its own for the field's response): 93 s on 16 vCPUs (AMD EPYC).", "r²SCAN single point with Berry-phase polarisation, 4 runs (28 atoms, 48 k-points): 71 s to 1.9 min each on 4 vCPUs (AMD EPYC), summing to 5.5 min.", "r²SCAN single point with Berry-phase polarisation (28 atoms, 48 k-points): 45 s on 16 vCPUs (AMD EPYC).", "Together these used 59 vCPU-minutes."]}}